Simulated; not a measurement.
{"formula": "Ca2YTcO6", "space_group": "P2_1/c", "property": "a calculation that gave no result", "of": {"calculation": "magnetocrystalline anisotropy", "settings": {"functional": "r2SCAN", "self-consistent": false}}, "method": {"name": "magnetocrystalline anisotropy, for the crystal as relaxed in r²SCAN", "program": "dft"}, "notes": ["The remaining notes are on the crystal's structure and ground state.", "r²SCAN can choose the wrong magnetic order, or give one to a crystal that really has none."], "caution": "The crystal's structure or ground state is in some doubt; see the notes after the results.", "structure": {"cell": {"a": 5.562, "b": 5.778, "c": 9.705, "beta": 124.91}, "sites": [["Ca", "4e", 0.2669, 0.0561, 0.7474], ["Y", "2a", 0, 0, 0], ["Tc", "2d", 0.5, 0, 0.5], ["O", "4e", 0.1595, 0.0417, 0.2692], ["O", "4e", 0.2717, 0.6898, 0.0584], ["O", "4e", 0.3849, 0.2207, 0.0627]], "relaxed_in": "r²SCAN", "starting_structure": "a calculated one from the Alexandria database"}, "ground_state": {"method": "r²SCAN", "program": "dft", "energy_above_hull_meV_per_atom": 25, "magnetic_order": "ferromagnetic"}, "notes_on_the_results": {"notes": ["The anisotropy is not settled, since second variation couldn't be solved, and self-consistent runs alone aren't made for an order of so low a symmetry. The finest k-mesh has 60 points, with a smearing of 0.05 eV.", "The remaining notes are on the crystal's structure and ground state.", "Without a U, the gap in r²SCAN of a compound with moments on an open d shell can be several times too narrow."]}, "run_times": {"this_calculation": ["r²SCAN single point with force-theorem magnetic anisotropy, stopped by an error (20 atoms, 60 k-points, spin-polarised): 33 s on 16 vCPUs (Intel Xeon).", "r²SCAN single point (20 atoms, 60 k-points, spin-polarised): 24 s on 16 vCPUs (Intel Xeon).", "pymatgen, Ewald sums of magnetic dipoles: 2 s on 4 vCPUs (AMD EPYC).", "Together these used 15 vCPU-minutes."]}}